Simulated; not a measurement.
{"series": "Ir(acac)2* → Ir(CH3C(O)CHC(CH2)O)(acac)* + H* (acac is acetylacetonate, C5H7O2), on the clean faces of conductors", "what_changes": "the face", "about": "These values are gathered from the members' own records, and the series may have further members that aren't given here. A pair of members is compared in the methods that have both. The methods disagree on it if two put it in opposite orders, each by more than any stated margin, and it's otherwise too close to tell if one is within that margin. Signs are counted likewise. A percentage is null where the mean size is within the margin. Agreement between methods doesn't show that they're right.", "quantities": [{"quantity": "the reaction's energy, in eV", "methods_and_checks": ["Plane-wave PAW DFT. rev-vdW-DF2 made the structures and vibrations, from starts that learned potentials proposed, and r²SCAN+rVV10, optB88-vdW and RPBE are single points on those structures. optB88-vdW is close kin to rev-vdW-DF2, so their agreement shows little, and RPBE has no dispersion, so it binds large fragments too weakly. A star marks what is adsorbed. Each fragment is alone in its cell on a clean face, where a film that grows is crowded and rough. Energies are electronic, with no zero-point energy unless they say so. Against 9 binding energies of H, O and small molecules on Ru, Rh and Ir, derived from measurements, the mean absolute error was 0.33 eV (29% of the mean size) in rev-vdW-DF2, 0.49 (43%) in r²SCAN+rVV10, 0.33 (29%) in optB88-vdW and 0.29 (25%) in RPBE. In rev-vdW-DF2, all of them were too strong. RPBE's error is mostly that of NH₃ and two alkanes, which it binds too weakly or not at all. In rev-vdW-DF2, 7 differences between them of over 0.2 eV (0.61 on average) were 25% off, and 100% had the right sign. So rev-vdW-DF2 missed our pass mark (0.2 eV and 25%, with differences under 50% off and 85% right in sign). Trends between faces are barely tested. No measured case had a halogen, a precursor or a large ligand, or was on Mo or a compound. In all 26 whole reactions that were checked against tabulated enthalpies (of metal halides, carbonyls and RuO₄), all four methods put the way from the gaseous precursor to the film too far uphill, by a mean 1.6 to 1.9 eV a molecule (47% to 57% of the mean size). Their spread doesn't show this error, and how it's shared among the steps is unknown."], "members": [{"member": "Ir(100)", "rev-vdW-DF2": -0.65, "r²SCAN+rVV10": -0.89, "optB88-vdW": -0.53, "RPBE": -0.4}, {"member": "IrAl(110)", "rev-vdW-DF2": -0.57, "r²SCAN+rVV10": -0.71, "optB88-vdW": -0.54, "RPBE": -1.01}, {"member": "IrSi(011)", "rev-vdW-DF2": -0.1, "r²SCAN+rVV10": -0.34, "optB88-vdW": 0.15, "RPBE": 0.5}], "agreement": {"margin": 0.05, "all methods but RPBE": {"on_each_member's_sign": {"agree": 2, "disagree": 1}, "on_each_pair's_order": {"agree": 2, "disagree": 0, "too_close_to_tell": 1}}, "all methods": {"on_each_member's_sign": {"agree": 2, "disagree": 1}, "on_each_pair's_order": {"agree": 2, "disagree": 1}}, "r²SCAN+rVV10 against rev-vdW-DF2": {"on_each_member's_sign": {"agree": 3, "disagree": 0}, "on_each_pair's_order": {"agree": 3, "disagree": 0}, "mean_difference": -0.207, "mean_absolute_difference_as_percent_of_the_mean_size": 47.0, "mean_absolute_difference_in_changes_between_members_as_percent_of_their_mean_size": 18.2}, "optB88-vdW against rev-vdW-DF2": {"on_each_member's_sign": {"agree": 2, "disagree": 1}, "on_each_pair's_order": {"agree": 2, "disagree": 0, "too_close_to_tell": 1}, "mean_difference": 0.133, "mean_absolute_difference_as_percent_of_the_mean_size": 30.3, "mean_absolute_difference_in_changes_between_members_as_percent_of_their_mean_size": 40.0}, "RPBE against rev-vdW-DF2": {"on_each_member's_sign": {"agree": 2, "disagree": 1}, "on_each_pair's_order": {"agree": 2, "disagree": 1}, "mean_difference": 0.137, "mean_absolute_difference_as_percent_of_the_mean_size": 97.7, "mean_absolute_difference_in_changes_between_members_as_percent_of_their_mean_size": 189.1}}}, {"quantity": "the barrier, as the rise from the reactants to the highest of them, the top and the products, in eV", "methods_and_checks": ["Plane-wave PAW DFT. rev-vdW-DF2 made the structures and vibrations, from starts that learned potentials proposed, and r²SCAN+rVV10, optB88-vdW and RPBE are single points on those structures. optB88-vdW is close kin to rev-vdW-DF2, so their agreement shows little, and RPBE has no dispersion, so it binds large fragments too weakly. A star marks what is adsorbed. Each fragment is alone in its cell on a clean face, where a film that grows is crowded and rough. Energies are electronic, with no zero-point energy unless they say so. Against 15 barriers of small molecules on Ru, Rh, Ir and NiAl, derived from measurements (three are those of functionals that match molecular beams, one of them RPBE), the mean absolute error was 0.41 eV (46% of the mean size) in rev-vdW-DF2, 0.50 (55%) in r²SCAN+rVV10, 0.35 (39%) in optB88-vdW and 0.16 (18%) in RPBE. On average rev-vdW-DF2 put the 7 from the gas 0.56 eV (77%) too low, the 5 splittings on the surface 0.29 eV (31%) too low and the 3 recombinations 0.28 eV (22%) too high. In rev-vdW-DF2, 29 differences between them of over 0.2 eV (0.87 on average) were 58% off, and 86% had the right sign. So rev-vdW-DF2 missed our pass mark (0.2 eV and 25%, with differences under 50% off and 85% right in sign). RPBE met it. Trends between faces are barely tested. No measured case had a halogen, a precursor or a large ligand, or was on Mo or a silicide. In all 26 whole reactions that were checked against tabulated enthalpies (of metal halides, carbonyls and RuO₄), all four methods put the way from the gaseous precursor to the film too far uphill, by a mean 1.6 to 1.9 eV a molecule (47% to 57% of the mean size). Their spread doesn't show this error, and how it's shared among the steps is unknown."], "members": [{"member": "Ir(100)", "rev-vdW-DF2": 0.91, "r²SCAN+rVV10": 0.82, "optB88-vdW": 0.93, "RPBE": 1.13}, {"member": "IrAl(110)", "rev-vdW-DF2": 0.42, "r²SCAN+rVV10": 0.43, "optB88-vdW": 0.44, "RPBE": 0.5}, {"member": "IrSi(011)", "rev-vdW-DF2": 0.54, "r²SCAN+rVV10": 0.52, "optB88-vdW": 0.65, "RPBE": 0.75}], "agreement": {"margin": 0.05, "all methods but RPBE": {"on_each_member's_sign": {"agree": 3, "disagree": 0}, "on_each_pair's_order": {"agree": 3, "disagree": 0}}, "all methods": {"on_each_member's_sign": {"agree": 3, "disagree": 0}, "on_each_pair's_order": {"agree": 3, "disagree": 0}}, "r²SCAN+rVV10 against rev-vdW-DF2": {"on_each_member's_sign": {"agree": 3, "disagree": 0}, "on_each_pair's_order": {"agree": 3, "disagree": 0}, "mean_difference": -0.0333, "mean_absolute_difference_as_percent_of_the_mean_size": 6.4, "mean_absolute_difference_in_changes_between_members_as_percent_of_their_mean_size": 20.4}, "optB88-vdW against rev-vdW-DF2": {"on_each_member's_sign": {"agree": 3, "disagree": 0}, "on_each_pair's_order": {"agree": 3, "disagree": 0}, "mean_difference": 0.05, "mean_absolute_difference_as_percent_of_the_mean_size": 8.0, "mean_absolute_difference_in_changes_between_members_as_percent_of_their_mean_size": 18.4}, "RPBE against rev-vdW-DF2": {"on_each_member's_sign": {"agree": 3, "disagree": 0}, "on_each_pair's_order": {"agree": 3, "disagree": 0}, "mean_difference": 0.17, "mean_absolute_difference_as_percent_of_the_mean_size": 27.3, "mean_absolute_difference_in_changes_between_members_as_percent_of_their_mean_size": 28.6}}}]}